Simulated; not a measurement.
{"material": "amorphous SiO₂/largely crystalline HfO₂ with an oxide layer of 50% Nd and 50% U, at 3.6×10¹⁴ cations/cm²", "family": "thinner and thicker dipole layers between amorphous silica and largely crystalline hafnia", "design": {"dopant": "U", "codopant": "Nd", "share": 50, "cations": 4}, "added_cations_1e14_per_cm2": {"Nd": 1.81, "U": 1.81}, "method": "Learned potentials made this structure. NEP89 quenched the two films, and PET-MAD relaxed them, and then, with every mass set to 25 u, melted the middle of the stack at 5000 K, held it at 3200 K for 4.5 ps, cooled it to 1400 K in 9 ps and then to 100 K, and relaxed it. r²SCAN in our DFT code at 500 eV (PAW, Γ point, dipole correction) then relaxed it for up to 12 steps, towards 0.12 eV/Å. Atoms tagged 0 stayed where the potentials put them, and those tagged 2 moved as one body. The undoped stacks' and crystalline oxides' values were calculated beforehand in our DFT code, with the same PAW files. A threshold shift is the vacuum step of a blank, which is the same stack with a layer of HfO₂, less this stack's. The learned potential is poor for open 4f shells, so it melted La in place of Nd, and only the DFT relaxation tells the two apart. There Nd is trivalent, with its 4f electrons held in the core, so their levels are left out of the gap. The blank's layer has as many cations as this one. What HSE06 adds to the blank is taken from a blank with eight. No cell was tested for whether bonds still join the silica to the hafnia.", "check_against_measurements": "At this dose the method failed its check. With La, Al and Y, mean shifts from the blank were 0.165 V off, where predicting no shift gives 0.166, though the three came out in the measured order. From the stack with no layer, which wasn't the check's zero, they were 0.05 V off. The measured values were interpolated or scaled from other doses, and the other elements and quantities are unchecked at this one. No measured shift was compared for Nd. No measured shift was compared for U.", "limits": "There is no silicon channel, gate metal or fixed charge, and the layer was put at the interface by hand. The potentials have no explicit long-range electrostatics. PET-MAD's energies favour large dipoles more than r²SCAN's do, so it probably exaggerates differences between layers. The slab's free faces can set its gap. The melt's height is fixed by an assumed volume for each oxide, which the added thickness mostly repeats.", "note": "This is one small glass. Its step scatters from glass to glass by 0.6 to 1.2 V, depending on the layer, so only the mean of many is a prediction. A state's shares are as our DFT code divides it among the atoms, and another division would give other shares.", "caution": "Some of these results are doubtful; see the notes after them.", "zero_of_the_shifts": "The blank only adds HfO₂ to HfO₂, which should shift nothing, yet its vacuum step lies 0.21 ± 0.05 V from that of the stack with no layer, for an unknown cause. So the zero of these shifts is unsure by about that much, and those from the blank were mostly more negative than the measured ones.", "threshold_shift_of_all_cells_V": {"mean": -0.228, "standard_error": 0.063, "cells": 125, "mean_from_the_stack_with_no_layer": -0.016}, "r2SCAN": {"vacuum_step_hafnia_less_silica_eV": -0.231, "slab_gap_eV": 0.749, "highest_filled_state_shares": {"O": 0.95, "Si": 0.0, "Hf": 0.05, "Nd": 0.0, "U": 0.0}, "lowest_empty_state_shares": {"O": 0.1, "Si": 0.0, "Hf": 0.0, "Nd": 0.0, "U": 0.89}, "threshold_shift_V": -1.18, "largest_force_left_eV_per_angstrom": 0.081, "dopants": {"Nd": {"effective_coordination_number": 5.8, "oxygen_bond_angstrom": 2.387, "share_of_its_oxygens_on_Si": 0.64, "share_of_its_oxygens_on_Hf": 0.45}, "U": {"effective_coordination_number": 4.58, "oxygen_bond_angstrom": 2.003, "share_of_its_oxygens_on_Si": 0.6, "share_of_its_oxygens_on_Hf": 0.2}}, "Si_O_Si_bridges": 41, "oxygens_on_one_Si": 14, "O_O_bonds": 0}, "structure_from_the_learned_potentials": {"cell_angstrom": [10.5, 10.5, 29.0], "elements": "O Si O Si O O Si Si O Si O Si O O O O Si O O O O Si Si O O O Si O O O O O Si O O O O Si O O O O Si O O Si Si Si O O O Si O O Si O O O O O O Si Si O O O O O Si Si Si Si O Hf O O Hf O O O Hf Hf O O O Hf O Hf O Hf O O Hf O O O O Hf O O O O O Hf Hf O O Hf Hf O O Hf Hf O Hf O O Hf O O O O O O O O Hf O Hf O Hf O O O O O O Hf O O O Hf Hf Hf O O Nd Nd O O O O O U O U O", "tags": "0011100001111100010101111001100101010111011010111111001101100000000000111122222221121211112122221211111121212222222221211112222111221212111121111111111111111", "positions_angstrom": [[10.264, 2.8, 5.742], [2.263, 7.018, 7.287], [7.466, 8.436, 16.072], [9.632, 10.12, 16.341], [4.398, 5.003, 11.674], [3.798, 2.827, 8.532], [10.419, 5.594, 7.782], [8.931, 3.667, 6.251], [3.517, 6.931, 6.284], [5.204, 6.356, 11.351], [10.232, 4.233, 11.65], [5.606, 0.18, 10.209], [8.176, 5.215, 13.04], [8.484, 7.771, 13.568], [2.628, 7.058, 8.867], [5.298, 7.05, 8.107], [6.586, 6.3, 8.7], [7.087, 0.73, 10.614], [7.691, 7.498, 8.765], [8.74, 6.778, 11.051], [1.378, 5.684, 7.103], [7.583, 2.249, 10.799], [5.434, 10.434, 13.373], [9.024, 2.363, 10.106], [0.59, 0.331, 11.258], [4.754, 1.205, 6.59], [3.985, 2.627, 6.927], [6.366, 3.118, 10.178], [4.336, 3.106, 15.938], [5.816, 10.239, 8.561], [1.142, 0.468, 6.372], [4.022, 7.423, 11.021], [9.658, 3.0, 8.812], [4.261, 1.102, 10.189], [2.437, 2.69, 6.379], [1.594, 1.976, 13.929], [10.167, 6.987, 8.559], [7.938, 6.719, 12.48], [7.916, 2.812, 12.298], [3.919, 10.477, 13.957], [7.506, 3.908, 5.465], [1.629, 8.514, 10.87], [7.85, 8.872, 14.597], [3.308, 9.922, 7.682], [2.185, 3.277, 11.11], [5.055, 7.336, 6.52], [0.531, 9.61, 10.26], [9.054, 7.541, 9.644], [6.136, 5.796, 10.131], [9.778, 3.338, 14.053], [9.539, 8.997, 10.093], [1.341, 4.509, 11.805], [1.452, 8.335, 6.779], [1.031, 9.946, 8.779], [2.497, 7.207, 10.466], [5.237, 10.044, 11.733], [5.306, 8.948, 6.297], [1.761, 5.905, 11.097], [6.331, 6.972, 12.324], [5.923, 6.235, 5.655], [10.247, 4.506, 8.964], [1.723, 9.815, 7.357], [6.281, 4.722, 6.226], [6.855, 5.044, 7.715], [4.933, 3.802, 6.298], [8.547, 2.899, 7.634], [9.44, 5.187, 6.561], [0.447, 2.175, 8.227], [0.943, 2.064, 6.658], [4.836, 10.209, 7.255], [0.873, 3.38, 14.391], [9.073, 3.904, 12.736], [2.496, 5.108, 17.883], [1.051, 9.157, 18.109], [0.694, 6.249, 23.472], [0.689, 8.69, 23.533], [9.444, 2.302, 23.111], [2.44, 6.298, 21.513], [4.19, 6.248, 23.47], [2.441, 1.05, 21.529], [2.44, 7.544, 23.102], [4.26, 3.822, 18.059], [0.633, 7.591, 19.364], [9.44, 9.023, 21.72], [9.036, 10.005, 14.841], [5.943, 2.302, 23.111], [4.207, 10.41, 19.971], [5.984, 1.287, 19.413], [5.93, 5.13, 17.856], [2.464, 6.439, 19.356], [5.938, 6.302, 21.512], [4.207, 2.43, 19.635], [0.693, 4.885, 21.995], [2.441, 3.768, 21.714], [7.692, 8.691, 23.535], [0.692, 3.447, 23.53], [7.713, 10.373, 19.814], [9.441, 7.546, 23.104], [0.676, 2.392, 19.547], [4.164, 7.611, 19.845], [7.866, 7.612, 19.282], [5.77, 7.87, 17.941], [7.732, 2.453, 19.635], [9.473, 6.385, 19.399], [4.191, 10.137, 22.011], [2.627, 7.934, 17.816], [9.444, 6.298, 21.516], [0.699, 3.856, 18.006], [7.692, 10.138, 22.014], [5.943, 3.773, 21.716], [7.692, 1.005, 23.488], [2.442, 2.3, 23.111], [0.691, 10.137, 22.012], [9.445, 3.768, 21.712], [7.695, 4.885, 21.993], [0.695, 1.003, 23.488], [4.189, 8.689, 23.532], [9.357, 1.337, 19.3], [4.192, 1.003, 23.487], [2.744, 10.472, 17.922], [4.223, 5.11, 19.817], [9.492, 5.234, 17.803], [2.49, 2.598, 17.846], [5.942, 9.027, 21.724], [7.695, 3.447, 23.526], [5.942, 1.054, 21.529], [5.94, 7.545, 23.102], [8.655, 0.349, 17.439], [7.453, 9.092, 17.966], [0.665, 10.359, 19.7], [4.191, 4.884, 21.995], [2.44, 9.023, 21.72], [7.696, 5.117, 19.814], [9.442, 1.049, 21.53], [0.716, 5.091, 19.836], [7.69, 6.25, 23.466], [9.447, 2.747, 17.807], [2.471, 1.353, 19.458], [7.305, 3.554, 15.856], [5.806, 10.376, 17.932], [4.191, 3.446, 23.527], [7.678, 3.834, 17.991], [4.249, 9.055, 18.462], [5.951, 6.435, 19.37], [4.529, 2.588, 12.38], [1.076, 3.53, 15.957], [2.78, 1.35, 15.873], [2.539, 0.807, 12.159], [6.508, 9.367, 13.869], [9.772, 8.692, 17.224], [1.558, 4.53, 13.419], [6.114, 1.341, 13.995], [0.659, 0.108, 16.464], [5.912, 3.336, 14.471], [5.988, 2.636, 17.926], [4.303, 3.223, 10.547], [5.469, 5.073, 14.323]]}, "structure_after_r2SCAN": {"cell_angstrom": [10.5, 10.5, 29.0], "elements": "O Si O Si O O Si Si O Si O Si O O O O Si O O O O Si Si O O O Si O O O O O Si O O O O Si O O O O Si O O Si Si Si O O O Si O O Si O O O O O O Si Si O O O O O Si Si Si Si O Hf O O Hf O O O Hf Hf O O O Hf O Hf O Hf O O Hf O O O O Hf O O O O O Hf Hf O O Hf Hf O O Hf Hf O Hf O O Hf O O O O O O O O Hf O Hf O Hf O O O O O O Hf O O O Hf Hf Hf O O Nd Nd O O O O O U O U O", "tags": "0011100001111100010101111001100101010111011010111111001101100000000000111122222221121211112122221211111121212222222221211112222111221212111121111111111111111", "positions_angstrom": [[10.264, 2.8, 5.742], [2.263, 7.018, 7.287], [7.759, 7.822, 15.835], [10.001, 9.377, 16.161], [4.438, 4.864, 11.767], [3.798, 2.827, 8.532], [10.419, 5.594, 7.782], [8.931, 3.667, 6.251], [3.517, 6.931, 6.284], [5.235, 6.2, 11.381], [10.363, 4.108, 11.68], [5.696, 0.063, 10.185], [8.302, 4.933, 13.037], [8.709, 7.501, 13.315], [2.628, 7.058, 8.867], [5.298, 7.05, 8.107], [6.586, 6.3, 8.7], [7.167, 0.615, 10.597], [7.691, 7.498, 8.765], [8.728, 6.476, 10.905], [1.378, 5.684, 7.103], [7.674, 2.11, 10.887], [5.598, 10.03, 13.225], [9.042, 2.331, 10.091], [0.671, 0.289, 11.253], [4.754, 1.205, 6.59], [3.985, 2.627, 6.927], [6.416, 3.027, 10.428], [4.668, 2.346, 15.781], [5.816, 10.239, 8.561], [1.142, 0.468, 6.372], [4.066, 7.283, 11.056], [9.658, 3.0, 8.812], [4.335, 0.975, 10.216], [2.437, 2.69, 6.379], [1.846, 1.548, 13.707], [10.167, 6.987, 8.559], [8.038, 6.396, 12.388], [8.142, 2.526, 12.39], [4.078, 9.989, 13.802], [7.506, 3.908, 5.465], [1.758, 8.52, 10.869], [8.068, 8.486, 14.439], [3.308, 9.922, 7.682], [2.247, 3.262, 10.906], [5.055, 7.336, 6.52], [0.566, 9.567, 10.273], [9.058, 7.46, 9.655], [6.067, 5.701, 10.075], [10.07, 3.064, 14.044], [9.602, 8.859, 10.218], [1.462, 4.399, 11.802], [1.452, 8.335, 6.779], [1.031, 9.946, 8.779], [2.542, 7.142, 10.482], [5.375, 9.703, 11.57], [5.306, 8.948, 6.297], [1.792, 5.869, 11.165], [6.426, 6.674, 12.346], [5.923, 6.235, 5.655], [10.247, 4.506, 8.964], [1.723, 9.815, 7.357], [6.281, 4.722, 6.226], [6.855, 5.044, 7.715], [4.933, 3.802, 6.298], [8.547, 2.899, 7.634], [9.44, 5.187, 6.561], [0.447, 2.175, 8.227], [0.943, 2.064, 6.658], [4.836, 10.209, 7.255], [1.185, 2.931, 14.277], [9.274, 3.655, 12.795], [2.919, 4.195, 17.744], [1.456, 8.242, 17.818], [1.111, 5.243, 23.282], [1.106, 7.685, 23.344], [9.86, 1.297, 22.921], [2.856, 5.292, 21.323], [4.606, 5.242, 23.28], [2.858, 0.045, 21.339], [2.856, 6.538, 22.912], [4.657, 2.901, 17.96], [1.014, 6.666, 19.068], [9.857, 8.017, 21.53], [9.285, 9.557, 14.717], [6.359, 1.297, 22.921], [4.576, 9.426, 19.76], [6.385, 0.346, 19.238], [6.318, 4.211, 17.685], [2.868, 5.539, 19.172], [6.354, 5.296, 21.323], [4.604, 1.457, 19.466], [1.11, 3.88, 21.805], [2.857, 2.763, 21.524], [8.108, 7.685, 23.345], [1.108, 2.442, 23.34], [8.112, 9.404, 19.643], [9.857, 6.541, 22.914], [1.086, 1.441, 19.418], [4.576, 6.67, 19.612], [8.301, 6.668, 19.063], [6.211, 6.949, 17.751], [8.13, 1.504, 19.474], [9.883, 5.451, 19.237], [4.608, 9.131, 21.821], [3.028, 7.01, 17.6], [9.86, 5.293, 21.326], [1.088, 2.954, 17.916], [8.109, 9.133, 21.824], [6.359, 2.767, 21.526], [8.109, -0.0, 23.298], [2.858, 1.295, 22.922], [1.108, 9.132, 21.822], [9.861, 2.763, 21.522], [8.111, 3.879, 21.803], [1.111, -0.002, 23.298], [4.606, 7.683, 23.342], [9.771, 0.41, 19.172], [4.609, -0.003, 23.297], [3.16, 9.571, 17.621], [4.645, 4.16, 19.652], [9.896, 4.314, 17.637], [2.862, 1.698, 17.708], [6.359, 8.021, 21.534], [8.111, 2.442, 23.336], [6.358, 0.049, 21.339], [6.357, 6.539, 22.912], [9.077, -0.536, 17.371], [7.859, 8.196, 17.81], [1.107, 9.388, 19.451], [4.607, 3.879, 21.805], [2.857, 8.018, 21.531], [8.101, 4.16, 19.62], [9.859, 0.044, 21.34], [1.124, 4.16, 19.66], [8.106, 5.244, 23.276], [9.861, 1.833, 17.657], [2.872, 0.364, 19.261], [7.628, 2.841, 15.675], [6.221, 9.462, 17.758], [4.607, 2.44, 23.338], [8.083, 2.907, 17.853], [4.655, 8.125, 18.216], [6.364, 5.509, 19.186], [4.364, 2.392, 12.356], [1.479, 2.817, 15.835], [2.926, 0.69, 15.68], [2.753, 0.384, 12.028], [6.689, 9.024, 13.794], [10.198, 7.857, 16.833], [1.811, 4.186, 13.38], [6.213, 0.996, 13.593], [1.029, -0.637, 16.24], [6.128, 2.922, 14.418], [6.393, 1.712, 17.752], [4.317, 3.119, 10.575], [5.644, 4.649, 14.494]]}, "notes_on_the_results": {"known_limit": "Where our DFT code holds a lanthanide's 4f shell in the core, it uses pslibrary's PAW files with an added f projector. That projector was set by agreement with VASP, so a repeat in VASP isn't wholly independent. "}, "run_times": ["melt and quench of 2 cells with the learned potential PET-MAD, 64 runs (157 atoms): 1,991 to 5,179 s each on 4 vCPUs (AMD EPYC, Intel Xeon).", "r²SCAN relaxation in our DFT code, 126 runs (157 atoms): 367 to 2,082 s each on 16 vCPUs (AMD EPYC, Intel Xeon).", "HSE06 single point in our DFT code, 4 runs (157 atoms): 545 to 947 s each on 16 vCPUs (AMD EPYC)."]}